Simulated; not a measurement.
{"fragment": "Al(CH3)Cl2", "formula": "AlCH3Cl2", "face": "W(110)", "about": "Part of a network of reactions for the thermal atomic layer deposition of W on itself. The slab was cut from the crystal at rev-vdW-DF2's lattice (a = 3.172 Å), and is 6.7 Å thick, with its lowest 50% of atoms held. In rev-vdW-DF2's tests of this slab with Cl, CO and an adatom, a finer k-mesh than the energies' moved an energy of adsorption by up to 0.04 eV (2.1%), a wider cell (where the site was the same) by 0.010 eV (0.5%), and more held layers by 0.02 eV (0.8%), where the percentages are of those energies' mean size.", "method": "Plane-wave PAW DFT. rev-vdW-DF2 made the structures and vibrations, from starts that learned potentials proposed, and r²SCAN+rVV10, optB88-vdW and RPBE are single points on those structures. optB88-vdW is close kin to rev-vdW-DF2, so their agreement shows little, and RPBE has no dispersion, so it binds large fragments too weakly. A star marks what is adsorbed. Each fragment is alone in its cell on a clean face, where a film that grows is crowded and rough. Energies are electronic, with no zero-point energy unless they say so. The slab is W64, with its lowest 32 atoms held, in a cell of 1.14 nm² by 25 Å, with a dipole correction. Its k-mesh is 3×3 for structures and 3×3 for energies, which are extrapolated from a Gaussian smearing of 0.2 eV. Each energy had a search for lower electronic states. rev-vdW-DF2's also tested for a magnet, and the other methods have spin only where it found one. Free molecules and solids were relaxed in rev-vdW-DF2 too, in cells and meshes of their own, and each method has one cutoff for them and the slab. Atoms count as bonded within 1.22 times the sum of their covalent radii plus 0.1 Å, and hollows of different stacking aren't told apart. Wavenumbers are with the slab held still, so by the reduced mass the stretch of a bond to one of its atoms is too low, by up to about half where that atom is much the lighter.", "search": "The learned potential PET-MAD relaxed 112 starts, which were made by docking it at random sites. It then tried 64 changes to the lowest. Another learned potential relaxed 144 more starts. DFT relaxed 6 of the proposed structures.", "known_errors": ["Against 9 binding energies of H, O and small molecules on Ru, Rh and Ir, derived from measurements, the mean absolute error was 0.33 eV (29% of the mean size) in rev-vdW-DF2, 0.49 (43%) in r²SCAN+rVV10, 0.33 (29%) in optB88-vdW and 0.29 (25%) in RPBE. In rev-vdW-DF2, all of them were too strong. RPBE's error is mostly that of NH₃ and two alkanes, which it binds too weakly or not at all. In rev-vdW-DF2, 7 differences between them of over 0.2 eV (0.61 on average) were 25% off, and 100% had the right sign. So rev-vdW-DF2 missed our pass mark (0.2 eV and 25%, with differences under 50% off and 85% right in sign). Trends between faces are barely tested. No measured case had a halogen, a precursor or a large ligand, or was on Mo or a compound.", "In all 26 whole reactions that were checked against tabulated enthalpies (of metal halides, carbonyls and RuO₄), all four methods put the way from the gaseous precursor to the film too far uphill, by a mean 1.6 to 1.9 eV a molecule (47% to 57% of the mean size). Their spread doesn't show this error, and how it's shared among the steps is unknown.", "A random 75 early fragments were searched again, about three times as hard and from another seed. In rev-vdW-DF2 that found a state over 0.1 eV lower (3% of a mean formation energy) in 6 of them, by at most 0.8 eV. The larger ones among them had had about 50 to 65 starts on PET-MAD, where later ones have 112."], "first_starts_that_became_something_else_on_PET-MAD": {"Al(CH3)Cl* + Cl*": 47, "Al(CH3)* + 2 Cl*": 22, "AlCl2* + CH3*": 4, "Al* + CH3* + 2 Cl*": 2, "others": 2}, "adsorption_energy_eV": {"reaction": "Al(CH3)Cl2(g) → Al(CH3)Cl2*", "rev-vdW-DF2": -2.38, "r²SCAN+rVV10": -2.67, "optB88-vdW": -2.36, "RPBE": -1.34, "range": "1.33 eV, 61% of their mean size (0.31 eV without RPBE)", "signs": "agree"}, "formation_energy_eV": {"reaction": "Al(solid) + CH4(g) + 2 HCl(g) → Al(CH3)Cl2* + 1.5 H2(g)", "rev-vdW-DF2": -3.92, "r²SCAN+rVV10": -4.22, "optB88-vdW": -4.14, "RPBE": -2.76, "range": "1.46 eV, 39% of their mean size (0.30 eV without RPBE)", "signs": "agree"}, "desorption": {"about": "Whole, by detailed balance with an ideal gas, assuming that every collision sticks with no barrier, on 15 sites a nm². It may react sooner. The adsorbate's atoms vibrate harmonically on a rigid slab, with imaginary modes and those under 50 cm⁻¹ raised to that, which understates the entropy of what is loosely bound.", "°C": [200, 300, 400], "rev-vdW-DF2_zero_point_change_on_adsorbing_eV": 0.01, "free_energy_of_adsorption_at_10_Pa_eV": {"rev-vdW-DF2": [-1.08, -0.82, -0.56], "r²SCAN+rVV10": [-1.36, -1.1, -0.84], "optB88-vdW": [-1.05, -0.79, -0.54], "RPBE": [-0.03, 0.23, 0.49]}, "log10_rate_constant_per_s": {"rev-vdW-DF2": [-7.6, -3.3, -0.4], "r²SCAN+rVV10": [-10.6, -5.8, -2.5], "optB88-vdW": [-7.3, -3.1, -0.2], "RPBE": [3.6, 5.9, 7.5], "range": [14.2, 11.7, 10.0], "range_without_RPBE": [3.3, 2.7, 2.3]}}, "in_rev-vdW-DF2": {"bonded": "Al to 3 W; Cl to 1 W (×2)", "bonds_to_the_slab_Å": {"Al1–W(s)": [2.71, 3.0, 3.01], "Cl6–W(s)": [2.55], "Cl7–W(s)": [2.55]}, "own_bonds_Å": {"Al1–C2": 1.96, "C2–H3": 1.1, "C2–H4": 1.1, "C2–H5": 1.1, "Al1–Cl6": 2.31, "Al1–Cl7": 2.31}, "bader_charge_e": -0.24, "bader_charges_e": {"Al1": 1.9, "C2": -0.7, "H3": 0.01, "H4": 0.01, "H5": 0.01, "Cl6": -0.73, "Cl7": -0.73}, "work_function_eV": {"clean": 5.02, "with_it": 4.88}, "d_band_centre_of_the_bonded_atoms_when_clean_eV": 0.0, "largest_move_of_a_slab_atom_Å": 0.11, "wavenumbers_cm-1": "42 52 62 90 110 120 128 179 188 232 303 314 622 657 664 1161 1392 1398 2936 3021 3024", "poses_and_their_eV_above_it_on_the_structures_mesh": [["Al to 3 W; Cl to 1 W (×2)", 0.0], ["Al to 2 W; Cl to 1 W; Cl to 2 W", 0.07]], "structure_Å": "Al1 0.00 0.00 2.42; C2 0.92 -0.67 4.02; H3 0.42 -0.32 4.93; H4 0.91 -1.77 4.02; H5 1.96 -0.33 4.03; Cl6 -0.23 2.29 2.60; Cl7 -2.25 -0.52 2.59; W(s) -1.75 -0.73 0.10; W(s) 0.99 -0.70 0.00; W(s) 0.12 1.91 0.10"}, "doubts": ["Some of these results are doubtful; see the notes after them."], "notes_on_the_results": {"doubts": ["In DFT 3 of its 6 starts didn't stay whole, and the lowest of those became Al(CH3)Cl* + Cl*, so this minimum may be a high and short-lived one, whose energy is no guide to how strongly the face binds it."]}, "run_times": ["a search for a fragment's poses with the learned potential PET-MAD (71 atoms): 299 s on 16 vCPUs (Intel Xeon).", "relaxations with a learned potential, and not DFT (71 atoms): 19 s on one shared H100.", "rev-vdW-DF2 relaxation of a slab, 7 runs (64 to 71 atoms): 78 to 1,430 s each on 16 vCPUs (AMD EPYC, Intel Xeon).", "rev-vdW-DF2 single point on a slab, with a search for lower electronic states, 4 runs (64 to 71 atoms): 122 to 572 s each on 16 vCPUs (AMD EPYC, Intel Xeon).", "r²SCAN+rVV10 single point on a slab, with a search for lower electronic states, 2 runs (64 to 71 atoms): 151 to 187 s each on 16 vCPUs (AMD EPYC).", "optB88-vdW single point on a slab, with a search for lower electronic states, 2 runs (64 to 71 atoms): 45 to 208 s each on 16 vCPUs (AMD EPYC, Intel Xeon).", "RPBE single point on a slab, with a search for lower electronic states, 2 runs (64 to 71 atoms): 29 to 130 s each on 16 vCPUs (AMD EPYC, Intel Xeon).", "rev-vdW-DF2 force constants of an adsorbate by finite differences in the DFT code, 2 runs (71 atoms): 727 to 1,421 s each on 16 vCPUs (AMD EPYC, Intel Xeon)."]}